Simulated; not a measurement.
{"formula": "HfTaMoO6", "space_group": "P-31c", "property": "magnetic ordering temperature, exchange couplings and magnons", "method": {"name": "r²SCAN+U (U = 2.7 eV on Mo) fit to collinear orders' energies, with a classical Monte Carlo", "program": "The DFT code and UppASD 6.0.2", "known_error": "On oxides and fluorides with a U it was mostly too low, and came within a quarter of the measured ordering temperature for 7 of 9 in our first test but only 1 of 11 in a second, where it gave 0.1 to 2 times the measured one, and it was far too high for a ferromagnetic iodide."}, "notes": ["The couplings are from the energies of collinear orders, with the relaxed crystal held. 11 runs were made, in cells of up to 36 atoms. The k-meshes have 24 to 48 points.", "The magnons are from linear spin-wave theory without anisotropy.", "The Curie–Weiss temperature is much rougher than an ordering temperature, and can have the wrong sign where couplings compete.", "A coupling's neighbours are the number of such pairs that an atom of its first site has, on average.", "With the same couplings, quantum spins S would have mean-field and Curie–Weiss temperatures (S + 1)/S times as large as these classical ones.", "With a U the couplings and magnons may still be too strong. Classical spins order too low, which can hide that in the temperature.", "The values leave out spin–orbit coupling.", "The remaining notes are on the crystal's structure and ground state.", "The gap in r²SCAN+U may be too narrow, but a U on Mo or W can also open a gap in a crystal that is really a metal.", "r²SCAN+U can choose the wrong magnetic order, or give one to a crystal that really has none."], "values": {"neel_temperature_K": 21, "mean_field_temperature_K": 28, "curie_weiss_temperature_K": -16, "model_keeps_the_order": true, "magnon_bandwidth_meV": 5.3, "fastest_magnon_speed_km_per_s": 2.5, "slowest_magnon_speed_km_per_s": 1.7, "mean_spins_with_what_they_induce_μB": {"Mo": 3.0}, "chief_couplings": [{"pair": "Mo–Mo", "distance_Å": 4.47, "neighbours": 2, "spins": "opposed", "J_meV": -1.81}, {"pair": "Mo–Mo", "distance_Å": 5.3, "neighbours": 6, "spins": "parallel", "J_meV": 0.26}, {"pair": "Mo–Mo", "distance_Å": 6.93, "neighbours": 6, "spins": "opposed", "J_meV": -0.33}, {"pair": "Mo–Mo", "distance_Å": 8.93, "neighbours": 2, "spins": "parallel", "J_meV": 0.0}]}, "structure": {"cell": {"a": 5.299, "c": 8.931}, "sites": [["Hf", "2c", "1/3", "2/3", 0.25], ["Ta", "2d", "2/3", "1/3", 0.25], ["Mo", "2b", 0, 0, 0], ["O", "12i", 0.0133, 0.3513, 0.6314]], "relaxed_in": "r²SCAN+U (U = 2.7 eV on Mo)", "starting_structure": "a calculated one from the Alexandria database"}, "ground_state": {"method": "r²SCAN+U", "program": "dft", "energy_above_hull_meV_per_atom": 101, "magnetic_order": "antiferromagnetic"}, "notes_on_the_results": {"notes": ["They are fitted to E = −Σ J e·e over pairs of unit vectors, so a positive J favours parallel spins. There are 4 couplings, out to 8.9 Å, which take in those of longer bonds. The fit has no separate term for one bond within that reach, at 6.93 Å, so its coupling is either missing or taken in by others. The fit misses the energies by 0.00 meV per spin, where those energies span 5.6 meV per spin.", "All of one atom's couplings add up to: Mo +7.14 meV. In such a sum each counts as positive where it favours this order. In the model, parallel spins lie 5.6 meV per spin above this order, with the structure held.", "In the model this order is stable against every small turn, so no spiral, canting or other order lies lower."]}, "run_times": {"this_property": ["r²SCAN+U single point, 2 runs (18 atoms, 48 k-points, spin-polarised): 13 to 14 s each on 4 vCPUs (AMD EPYC).", "r²SCAN+U single point, 9 runs (36 atoms, spin-polarised): from 12 s to 24 s (both of those: 24 k-points) on 16 vCPUs, summing to 2.6 min.", "UppASD, classical Heisenberg Monte Carlo temperature scan with the model's ground state and spin waves (2 spins and 16 couplings per cell, supercells of some thousands of spins): 16 s on 16 vCPUs (Intel Xeon).", "Together these used 48 vCPU-minutes."]}}